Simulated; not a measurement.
{"formula": "V2O5", "space_group": "Pmmn", "property": "relaxed structure and ground state", "method": {"name": "r²SCAN+rVV10", "program": "dft", "in_general": "The crystal is relaxed with density functional theory in a plane-wave PAW code, using r²SCAN+rVV10, with spin. That is r²SCAN, a meta-GGA functional, with the nonlocal rVV10 term for dispersion forces. DFT starts from a learned potential's guess (PET-MAD or PET-OMat) where that lies near the starting structure, and from the starting structure too where the guess goes far. A few collinear magnetic orders are tried wherever a moment survives, and the relaxation keeps the starting symmetry unless such an order lowers it. All this is at 0 K, for perfectly ordered crystals, without zero-point energy, spin–orbit coupling or a Hubbard U."}, "caution": "Some of these results are doubtful; see the notes after them.", "structure": {"origin_choice": 2, "cell": {"a": 3.535, "b": 11.564, "c": 4.222}, "sites": [["V", "4e", 0.25, 0.1018, 0.1118], ["O", "2a", 0.25, 0.25, 1.0064], ["O", "4e", 0.25, 0.1032, 0.4852], ["O", "4e", 0.25, 0.5687, 0.9962]], "relaxed_in": "r²SCAN+rVV10", "starting_structure": "a measured one from the Crystallography Open Database", "before_relaxation": {"space_group": "Pmmn", "origin_choice": 2, "cell": {"a": 3.564, "b": 11.512, "c": 4.368}, "sites": [["V", "4e", 0.25, 0.1012, 0.1083], ["O", "2a", 0.25, 0.25, 0.999], ["O", "4e", 0.25, 0.1043, 0.469], ["O", "4e", 0.25, 0.5689, 0.997]]}}, "values": {"volume_Å3_per_atom": 12.33, "density_g_per_cm3": 3.5, "formation_energy_eV_per_atom": -2.493, "cohesive_energy_eV_per_atom": 5.94, "band_gap_eV": 2.05, "least_direct_gap_eV": 2.37, "magnetic_order": "none"}, "measured": ["Measured at 292 K: a = 3.564 Å, b = 11.512 Å and c = 4.368 Å (Enjalbert and Galy, Acta Crystallographica C, 1986; COD 2020756). The relaxed volume is 3.7% smaller. In the measured cell, the relaxed fractional coordinates put every atom within 0.08 Å of its measured place."], "notes_on_the_results": {"notes": ["Relaxed V₂O₅: space group Pmmn, 14 atoms in the primitive cell, 12.33 Å³ per atom, 3.50 g/cm³", "Neighbours: V has 5 O (1 at 1.58 and 4 at 1.77 to 2.03 Å) [distorted VO₅ square pyramid; 1 more O at 2.65 Å]. O1 has 2 V at 1.77 Å (151° apart). O2 has 1 V at 1.58 Å. O3 has 3 V (2 at 1.87 and 1 at 2.03 Å). The shortest V–V distance is 3.09 Å.", "The strongest bonds, judged by their lengths, form layers, but the longer bonds between those add up to enough for the network to count as three-dimensional. They wouldn't if all were about 0.1 Å longer, so calling it three-dimensional says little about how firmly the layers hold.", "Formation energy: −2.493 eV per atom, from bcc V (space group Im-3m) and O₂ molecules.", "Magnetism: no moments survive from a start with parallel spins.", "Band gap (r²SCAN+rVV10): 2.05 eV, indirect, from a point near k = (0.47, 0, 0.5) to Γ. The least direct gap is 2.37 eV, at the zone-boundary point k = (0, 0, 0.5). Here k is in the reciprocal axes of the conventional cell."]}, "run_times": {"this_calculation": ["r²SCAN+rVV10 single point (14 atoms, 60 k-points, spin-polarised): 15 s on 4 vCPUs (Intel Xeon).", "r²SCAN+rVV10 relaxation, 2 runs (14 atoms): 7 s (224 k-points, 2 steps) and 9 s (60 k-points, 10 steps) on 16 vCPUs (AMD EPYC).", "r²SCAN+rVV10 relaxation (14 atoms, 48 k-points, 2 steps): 8 s on 4 vCPUs (Intel Xeon).", "r²SCAN+rVV10 single point with band energies (14 atoms, 48 k-points, bands at 97 k-points): 4 s on 16 vCPUs (AMD EPYC).", "r²SCAN+rVV10 single point with band energies, 2 runs (14 atoms, 48 k-points): 9 s (bands at 8 k-points) and 10 s (bands at 31 k-points) on 4 vCPUs.", "Together these used 8.1 vCPU-minutes."]}}